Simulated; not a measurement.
{"subject": "Diffusion of one P adatom on bare GaN(10-10)", "series": ["Adatoms on bare GaN(10-10), in which the adatom changes", "P adatoms on bare faces of compounds and semiconductors, in which the substrate changes"], "substrate": "The cell has Ga₄₈N₄₈ and one adatom, in 10.85 × 10.35 Å at 118°, and is 24.6 Å high. The slab was cut from the bulk crystal, with 4 bilayers and a bare, relaxed back. The lowest 2 are held. Its lattice constants are r²SCAN+rVV10's. The clean slab was relaxed in each semilocal method, also from one random shake, which found nothing lower by over 0.02 eV.", "method": {"r²SCAN+rVV10": "Plane-wave PAW in the DFT code, with a cutoff of 510 eV (the middle of a smooth one), 2 × 2 k-points centred on Γ, Gaussian smearing of 0.01 eV extrapolated to zero, and a dipole correction. Spin is collinear, with a free moment. Each site and saddle is converged to 0.03 eV/Å on DFT's own forces, and each saddle's DFT curvature along its path is negative or nearly zero, unless a doubt says otherwise. Forces had an SCF tolerance of 1e-6 eV an atom, which is looser than the default. Each energy had the default, and the program's search for lower electronic states.", "rev-vdW-DF2": "Converged in the same way in the same cell, with a cutoff of 510 eV. r²SCAN+rVV10's points didn't give its barriers, so it had a search of its own, from those paths.", "PBEsol": "Converged in the same way in the same cell, with a cutoff of 510 eV. Its points began at r²SCAN+rVV10's, and it had no search of its own for other sites or paths.", "HSE06+D3(BJ)": "Single points on r²SCAN+rVV10's structures, at 510 eV, with the search for lower electronic states. D3 has its published weights, under which its coefficients can jump along a path, so the barriers are HSE06's without it. Only each route's highest saddle was repeated.", "search": "The learned potential PET-MAD-S v1.6.0 and then PET-OMat-S v1.0.0, corrected to this case's 162 r²SCAN+rVV10 points, proposed the structures. From 18 unlike places it found 6 sites and traced 14 paths between sites. Exchange with the surface's atoms isn't covered. Every energy here is DFT's, but which sites a saddle joins, and the stability of each point in other directions, rest on that corrected potential. Further rounds let routes stop at minima beneath the surface that lie above the lowest site, but DFT converged no lower route.", "left_out": "The energies have no zero-point or thermal part, and no spin–orbit coupling. The cell is neutral, and the surface has no defects but those named."}, "known_errors": ["Against 87 measured barriers on flat faces, mostly of metals, r²SCAN+rVV10's median error is 26% (0.08 eV), more often too high than too low, which misses our mark of 20%. Between cases that share an adatom or a substrate and differ by over 0.1 eV, it has the right order in 169 of 186 pairs, with a mean error of 47% of the mean difference. The measurements have errors too, and those of different laboratories sometimes differ severalfold. Only 9 of them aren't on metals (Ge(001), Si(001), TiO2(110), graphene), and there the median error is 31% (0.09 eV), or 26% in PBEsol.", "Against 26 measured adsorption energies of metal atoms, nearly all on metals, r²SCAN+rVV10's median error is 26% (0.53 eV; always guessing the measured median gives 15%), and it binds too strongly in 21. That misses our mark of 10%.", "A harder search from other starts, begun on another potential, was made for 19 random cases of this sort (4 slower ones, on the less symmetric faces above all, had not ended, and may do worse). It changed 1 of 18 barriers by over 0.03 eV (+0.12 eV), and 3 more had a value in only one of the searches. Rearranged structures are only met by chance, and it met one over 0.1 eV below the usual search's lowest in 4 of those cases. In one its lowest site was 0.1 eV (3%) lower.", "Thicker or wider slabs of this sort weren't tried with an adatom."], "meanings": "An adsorption energy is from the clean slab and the free atom, and is negative where the atom binds. A barrier for hopping is the highest saddle on the lowest route that was found from the adatom's lowest site to a copy of it, less that site's energy. A structure counts as rearranged, and not as a site, if an atom of the slab has left its place, or if the adatom lies over 2 Å below where it would touch the slab from above (by covalent radii).", "doubts": ["Some of these results are doubtful; see the notes after them."], "energies_eV": {"barrier for hopping, in the easiest direction": {"r²SCAN+rVV10": 1.598, "rev-vdW-DF2": 1.235, "PBEsol": 1.178, "HSE06": 1.782}, "barrier for hopping, in any other direction": {"rev-vdW-DF2": 2.08}, "adsorption energy": {"r²SCAN+rVV10": -2.875, "rev-vdW-DF2": -2.958, "PBEsol": -3.049, "HSE06+D3(BJ)": -2.993}}, "not_found": ["r²SCAN+rVV10 has no barrier for hopping in any other direction, as it didn't converge on a saddle at the top of the path."], "agreement_between_methods": ["The barrier for hopping spans 0.604 eV among these 4 methods, or 42% of their mean size.", "The adsorption energy spans 0.174 eV among these 4 methods, or 6% of their mean size.", "They agree on the sign of each energy that more than one of them gives."], "rates_per_second": {"about": "At 25, 100, 250 and 400 °C, for crossing one copy of that saddle from the site that its barrier counts from, by transition-state theory with no tunnelling or recrossing. Every method takes r²SCAN+rVV10's prefactors, which treat the adatom alone, on a held slab, as a quantum harmonic oscillator. The prefactors haven't been checked against measurements, and an error of 0.1 eV in a barrier changes a rate 49-fold at 25 °C and 5.6-fold at 400 °C.", "hopping, in the easiest direction": {"prefactor": "6.0e12, 5.9e12, 5.8e12, 5.7e12 (from vibrations of 3.9, 7.9 and 11.3 THz at the site, and 5.6 and 11.1 THz across the saddle)", "r²SCAN+rVV10": "5.8e-15, 1.5e-9, 2.3e-3, 6.2e0", "rev-vdW-DF2": "8.0e-9, 1.2e-4, 7.3e0, 3.3e3", "PBEsol": "7.4e-8, 7.2e-4, 2.6e1, 8.7e3", "HSE06": "4.5e-18, 5.0e-12, 3.9e-5, 2.6e-1", "fastest_over_slowest": "1.6e10, 1.4e8, 6.6e5, 3.3e4"}, "hopping, in any other direction": {"prefactor": "6.0e12, 5.9e12, 5.8e12, 5.7e12 (assumed to be that for hopping in the easiest direction, so these rates may be tenfold off or more)", "rev-vdW-DF2": "4.2e-23, 4.8e-16, 5.3e-8, 1.5e-3"}}, "routes_in_r²SCAN+rVV10": {"barrier for hopping, in the easiest direction": "The route runs along [1-210]. On the corrected potential the route has 3 moves, of 1.9, 0.4 and 1.9 Å, and advances by (2.8, 1.5) Å."}, "sites_and_saddles_in_r²SCAN+rVV10": {"lowest site": {"nearest_neighbours_A": "1 N at 1.80, 1 Ga at 2.47", "height_over_the_clean_slab's_outermost_atom_A": 1.54, "most_displaced_atom_of_the_slab": "Ga, by 0.44 Å", "adatom's_Bader_charge_e": 0.31, "adatom's_Hirshfeld_moment_muB": 0.76, "cell's_moment_muB": 1.0, "highest_filled_and_lowest_empty_level_at_the_sampled_k_points_from_the_vacuum_eV": {"r²SCAN+rVV10": [-5.4, -4.08], "HSE06+D3(BJ)": [-5.74, -3.66]}, "atoms_around_the_adatom_A": "P 0.00 0.00 0.00; N 0.49 -0.90 -1.48; Ga -0.97 1.78 -1.41; Ga -1.25 -1.20 -2.44; Ga 1.69 0.39 -2.44; N 0.72 2.03 -2.48; N -2.10 0.50 -2.48; Ga 1.39 -2.57 -1.73; N 3.34 0.50 -1.55; N -2.24 -2.52 -1.55; N -1.87 3.44 -1.51"}, "saddle of the hop in the easiest direction": {"energy_over_the_lowest_site_eV": 1.598, "nearest_neighbours_A": "1 N at 1.81, 1 N at 2.13, 1 Ga at 2.47, 1 Ga at 2.62", "height_over_the_clean_slab's_outermost_atom_A": 1.34, "most_displaced_atom_of_the_slab": "Ga, by 0.45 Å", "adatom's_Bader_charge_e": 0.63, "adatom's_Hirshfeld_moment_muB": 0.09, "cell's_moment_muB": 0.5, "adatom's_rough_share_of_the_motion_along_the_path": 0.81, "atoms_around_the_adatom_A": "P 0.00 0.00 0.00; N 0.89 0.69 -1.42; N -1.56 -0.68 -1.27; Ga 1.90 -1.03 -1.19; Ga -0.72 0.61 -2.45; Ga -0.80 -2.37 -1.57; N 0.91 -2.30 -2.31; N -1.62 2.29 -2.26; Ga 2.11 2.06 -2.11; Ga -0.60 3.73 -1.56; Ga -3.43 -0.93 -2.06"}, "other site 1": {"energy_over_the_lowest_site_eV": 0.033, "nearest_neighbours_A": "1 N at 1.77, 1 Ga at 2.25", "height_over_the_clean_slab's_outermost_atom_A": 1.66, "most_displaced_atom_of_the_slab": "Ga, by 0.45 Å", "adatom's_Bader_charge_e": 0.4, "adatom's_Hirshfeld_moment_muB": 0.76, "cell's_moment_muB": 1.0, "highest_filled_and_lowest_empty_level_at_the_sampled_k_points_from_the_vacuum_eV": {"r²SCAN+rVV10": [-5.4, -4.11]}, "atoms_around_the_adatom_A": "P 0.00 0.00 0.00; N -0.23 0.43 -1.70; Ga 0.77 -1.41 -1.57; Ga -1.94 0.19 -2.51; Ga 0.90 1.74 -2.51; N -3.00 -1.10 -1.67; N 2.57 1.92 -1.67; N -0.36 -2.63 -2.55; N 2.41 -1.13 -2.55; Ga -2.13 -2.68 -1.90; Ga 3.42 0.34 -1.90"}, "other site 2": {"energy_over_the_lowest_site_eV": 1.472, "nearest_neighbours_A": "1 N at 1.88, 1 N at 1.91, 1 Ga at 2.49, 1 Ga at 2.57, 1 Ga at 2.83", "height_over_the_clean_slab's_outermost_atom_A": 1.27, "most_displaced_atom_of_the_slab": "Ga, by 0.49 Å", "adatom's_Bader_charge_e": 0.76, "adatom's_Hirshfeld_moment_muB": 0.04, "cell's_moment_muB": 1.0, "highest_filled_and_lowest_empty_level_at_the_sampled_k_points_from_the_vacuum_eV": {"r²SCAN+rVV10": [-4.47, -4.16]}, "atoms_around_the_adatom_A": "P 0.00 0.00 0.00; N 1.01 0.77 -1.39; N -1.34 -0.65 -1.19; Ga 1.92 -0.95 -1.27; Ga -0.59 0.64 -2.42; Ga -0.62 -2.52 -1.12; N 0.98 -2.29 -2.25; N -1.49 2.31 -2.22; Ga 2.24 2.11 -2.05; Ga -3.23 -0.92 -1.96; Ga -0.47 3.76 -1.53; N -0.24 0.02 -4.15"}, "other site 3": {"energy_over_the_lowest_site_eV": 1.89, "nearest_neighbours_A": "1 Ga at 2.33", "height_over_the_clean_slab's_outermost_atom_A": 2.31, "most_displaced_atom_of_the_slab": "Ga, by 0.39 Å", "adatom's_Bader_charge_e": -0.25, "adatom's_Hirshfeld_moment_muB": 1.85, "cell's_moment_muB": 3.0, "highest_filled_and_lowest_empty_level_at_the_sampled_k_points_from_the_vacuum_eV": {"r²SCAN+rVV10": [-5.96, -5.18]}, "atoms_around_the_adatom_A": "P 0.00 0.00 0.00; Ga -0.35 0.61 -2.22; N 1.18 -2.20 -2.34; N 1.34 0.81 -3.21; N -1.44 -0.70 -3.21; N -1.25 2.26 -2.55; Ga 2.27 -0.88 -3.12; Ga -0.53 -2.40 -3.11; Ga 2.35 2.26 -2.56; Ga -3.21 -0.76 -2.56"}}, "in_the_other_searches": {"rev-vdW-DF2": {"lowest site": {"nearest_neighbours_A": "1 N at 1.80, 1 Ga at 2.48", "size_of_the_adatom's_moment_muB": 0.75}, "saddle of the easiest hop": {"nearest_neighbours_A": "1 N at 1.88, 1 N at 1.95, 1 Ga at 2.58, 1 Ga at 2.63, 1 Ga at 2.78", "size_of_the_adatom's_moment_muB": 0.01}}}, "clean_surface": {"band_edges_on_a_Γ_centred_2x2_mesh_from_the_vacuum_eV": {"r²SCAN+rVV10": [-5.87, -3.9], "HSE06+D3(BJ)": [-6.27, -3.46]}, "the_same_at_the_k_points_of_the_adatom's_runs,_which_can_miss_the_edges": {"r²SCAN+rVV10": [-5.87, -3.91], "HSE06+D3(BJ)": [-6.27, -3.46]}}, "free_atom": {"moment_muB": {"r²SCAN+rVV10": 3.0, "rev-vdW-DF2": 3.0, "PBEsol": 3.0, "HSE06+D3(BJ)": 3.0}}, "notes_on_the_results": {"doubts": ["The search in r²SCAN+rVV10 and rev-vdW-DF2 ended with a site or path that DFT hadn't converged and that might change a barrier.", "The separate search in rev-vdW-DF2 gave a lower barrier for hopping in the easiest direction. Its saddle isn't quite r²SCAN+rVV10's, so the difference may be a missed path's, and not the functional's.", "In r²SCAN+rVV10 the saddle of the hop in the easiest direction has partly filled or nearly touching levels, so the energy and moment there may depend on the cell and the k-mesh, and no polaron was sought.", "For the saddle of the hop in the easiest direction, the program warned in HSE06+D3(BJ) that the state's uneven filling of the k-points may be an artefact of exact exchange.", "In HSE06+D3(BJ) the saddle of the hop in the easiest direction has partly filled or nearly touching levels, so the energy and moment there may depend on the cell and the k-mesh, and no polaron was sought."]}, "run_times": ["r²SCAN+rVV10 relaxation of a clean slab (96 atoms): 100 s on 16 vCPUs (AMD EPYC).", "search for sites and paths on the learned potential PET-MAD-S v1.6.0 (97 atoms): 302 s on 8 vCPUs (AMD EPYC).", "r²SCAN+rVV10 single points that steer the search in the DFT code, 13 runs (97 atoms): 75 to 311 s each on 16 vCPUs (AMD EPYC, Intel Xeon).", "search for sites and paths on the learned potential PET-OMat-S v1.0.0, corrected to the DFT points so far, 24 runs (97 atoms): 338 to 1,263 s each on 8 vCPUs (AMD EPYC, Intel Xeon).", "r²SCAN+rVV10 points that settle a minimum, and its search for lower states, in the DFT code, 2 runs (97 atoms): 361 to 1,242 s each on 16 vCPUs (Intel Xeon).", "r²SCAN+rVV10 points that settle a saddle, and its search for lower states, in the DFT code, 10 runs (97 atoms): 296 to 19,051 s each on 16 vCPUs (AMD EPYC, Intel Xeon).", "r²SCAN+rVV10 points that settle a minimum, and its search for lower states, in the DFT code, 3 runs (97 atoms): 35 to 77 s each on one H100.", "r²SCAN+rVV10 points that settle a saddle, and its search for lower states, in the DFT code, 4 runs (97 atoms): 71 to 313 s each on one H100.", "r²SCAN+rVV10 single points that steer the search in the DFT code (97 atoms): 17 s on one H100.", "r²SCAN+rVV10 single point of a clean slab, with the search for lower states, in the DFT code (96 atoms): 75 s on 16 vCPUs (AMD EPYC).", "r²SCAN+rVV10 states of a free atom in the DFT code (1 atoms): 63 s on 8 vCPUs (AMD EPYC).", "r²SCAN+rVV10 single point of a clean slab, for its band edges, in the DFT code (96 atoms): 11 s on one H200.", "r²SCAN+rVV10 single points for the adatom's vibrations in the DFT code, 3 runs (97 atoms): 23 to 33 s each on one H100.", "rev-vdW-DF2 relaxation of a clean slab, 2 runs (96 atoms): 28 to 140 s each on 16 vCPUs (AMD EPYC).", "rev-vdW-DF2 single point of a clean slab, with the search for lower states, in the DFT code (96 atoms): 91 s on 16 vCPUs (AMD EPYC).", "rev-vdW-DF2 states of a free atom in the DFT code (1 atoms): 55 s on 8 vCPUs (AMD EPYC 9755).", "rev-vdW-DF2 points that settle a minimum, and its search for lower states, in the DFT code, 4 runs (97 atoms): 24 to 44 s each on one H100.", "rev-vdW-DF2 points that settle a saddle, and its search for lower states, in the DFT code, 15 runs (97 atoms): 29 to 199 s each on one H100.", "rev-vdW-DF2 single points that steer the search in the DFT code, 14 runs (97 atoms): 15 to 23 s each on one H100.", "search for sites and paths on the learned potential PET-OMat-S v1.0.0, corrected to the DFT points so far, 2 runs (97 atoms): 349 to 1,078 s each on 16 vCPUs (Intel Xeon).", "PBEsol relaxation of a clean slab, 2 runs (96 atoms): 22 to 100 s each on 16 vCPUs (AMD EPYC).", "PBEsol single point of a clean slab, with the search for lower states, in the DFT code (96 atoms): 62 s on 16 vCPUs (AMD EPYC).", "PBEsol states of a free atom in the DFT code (1 atoms): 15 s on 8 vCPUs (AMD EPYC).", "PBEsol points that settle a minimum, and its search for lower states, in the DFT code, 2 runs (97 atoms): 23 to 26 s each on one H100.", "PBEsol points that settle a saddle, and its search for lower states, in the DFT code, 2 runs (97 atoms): 58 to 86 s each on one H100.", "HSE06+D3(BJ) single point of a clean slab, with the search for lower states, in the DFT code (96 atoms): 38 s on one H200.", "HSE06+D3(BJ) states of a free atom in the DFT code (1 atoms): 77 s on 8 vCPUs (Intel Xeon).", "HSE06+D3(BJ) single point of a clean slab, for its band edges, in the DFT code (96 atoms): 11 s on one H200.", "HSE06+D3(BJ) single points, with the search for lower states, in the DFT code, 2 runs (97 atoms): 65 to 96 s each on one H100."]}